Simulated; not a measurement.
{"formula": "Zr3InC2", "space_group": "P6_3/mmc", "property": "orbital make-up of the electronic states", "method": {"name": "r²SCAN, with Löwdin's projections of the states", "program": "our DFT code", "known_error": "In our tests on 61 crystals, our DFT code and VASP agreed within 0.05 eV on a centre and 1 point on a share nine times in ten, but another choice of orbitals often changes a share by 10 to 60% of itself, and typically moves a centre by 0.1 eV, or by 0.3 for an early metal's d and 0.7 for a metal's p."}, "notes": ["Our DFT code projects the states on free atoms' orbitals, made orthogonal by Löwdin's method, and our own script averages over energy, so counts and shares are approximate.", "A shell's centre is the mean energy of the middle 80% of its filled states, over all its element's atoms, and its marks are the means around their 10% and 90% points. Its count includes its share of the bonds, so a formally empty shell has one too.", "Energies are from the Fermi level, and states are counted down to −17 eV. A shell may have gaps between its marks, so its centre is a mean and needn't be a level. Weight in a distant band can pull a mark far out, and the centre too.", "Densities of states are of both spins, and are converged to about 5%, except beside narrow peaks and in dips. Those at the Fermi level are averaged over about 0.1 eV, so beside a steep edge they take in its tail.", "The rest of the states lies in shells that aren't named, such as most elements' outer s, or in no orbital, as between the atoms. Most metals' empty p shells aren't projected on, so their neighbours' counts and shares take in part of that weight.", "These states are calculated without spin–orbit coupling, which would split In 5p."], "structure": {"cell": {"a": 3.363, "c": 20.384}, "sites": [["Zr", "2a", 0, 0, 0], ["Zr", "4f", "1/3", "2/3", 0.1262], ["In", "2b", 0, 0, 0.25], ["C", "4f", "1/3", "2/3", 0.5694]], "relaxed_in": "r²SCAN", "starting_structure": "a calculated one from the Alexandria database"}, "values": {"filled_shells": {"Zr 4d": {"electrons_per_atom": 2.8, "centre_eV": null, "lower_mark_eV": null, "upper_mark_eV": -0.6}, "In 5s": {"electrons_per_atom": 1.2, "centre_eV": -5.15, "lower_mark_eV": -7.6, "upper_mark_eV": -2.1}, "In 5p": {"electrons_per_atom": 2.2, "centre_eV": -2.14, "lower_mark_eV": null, "upper_mark_eV": -0.6}, "C 2p": {"electrons_per_atom": 3.3, "centre_eV": -3.0, "lower_mark_eV": -4.4, "upper_mark_eV": -2.0}}, "states_at_the_fermi_level_per_eV_per_atom": 0.25, "mean_states_per_eV_per_atom_in_ranges_from_the_fermi_level": {"−1.5 to 0 eV": 0.48, "−0.3 to 0 eV": 0.29, "0 to 0.3 eV": 0.2, "0 to 1.5 eV": 0.3}, "shares_at_the_fermi_level_percent": {"Zr 4d": 75, "In 5p": 13, "C 2p": 6, "In 5s": 2, "the rest": 4}, "states_at_the_fermi_level_per_eV_per_atom_of_its_element": {"Zr 4d": 0.37, "In 5s": 0.035, "In 5p": 0.19, "C 2p": 0.044}}, "ground_state": {"method": "r²SCAN", "program": "our DFT code", "energy_above_hull_meV_per_atom": 0, "magnetic_order": "none"}, "notes_on_the_results": {"notes": ["Part of Zr 4d lies far down, among the s bands, which pull its lower mark down to −7.8 eV, and can pull its centre too, which comes out at −2.71 eV, so neither is given as a value.", "Part of In 5p lies far down, among the s bands, which pull its lower mark down to −6.1 eV, so that isn't given as a value.", "Within 1.5 eV of the Fermi level the density of states, per eV and atom and averaged over about 0.1 eV, is highest (0.75) at −1.00 eV. It stays above half of that from −1.53 to −0.73 eV, which reaches beyond those 1.5 eV. Within 1.5 eV of the Fermi level it is lowest (0.20) at +0.20 eV."]}, "run_times": {"this_property": ["Our DFT code, r²SCAN single point with density of states (12 atoms, 432 k-points, 1,936-point k-mesh for the density of states): 16 s on 16 vCPUs (AMD EPYC)."]}}